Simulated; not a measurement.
{"formula": "Y3RhIn3Sn2", "space_group": "P-62m", "property": "Bader charges", "method": {"name": "r²SCAN, with Bader's analysis of the density", "program": "our DFT code", "known_error": "In our tests on over 100 crystals, our DFT code's and VASP's mean charges of an element differed by 0.01 e in the median, and by about 0.3 e at most, in perchlorates, where our DFT code's match a calculation with all the electrons."}, "notes": ["A Bader charge is not an oxidation state: in a salt it's usually smaller, and in an alloy it also counts how the atoms share the space.", "Our own script averages the atoms' charges, and gives any maximum of the density on a bond between two like atoms of a non-metal or metalloid to those atoms.", "Electrons between the atoms, as in an electride, count as an atom's unless the density has a maximum there.", "The values leave out spin–orbit coupling."], "values": {"mean_charges_e": {"Y": 1.59, "Rh": -1.4, "In": -0.13, "Sn": -1.5}, "mean_basin_volumes_Å3": {"Y": 17.4, "Rh": 24.1, "In": 23.9, "Sn": 34.2}}, "structure": {"cell": {"a": 7.525, "c": 4.407}, "sites": [["Y", "3f", 0.3914, 0, 0], ["Rh", "1a", 0, 0, 0], ["In", "3g", 0.766, 0, 0.5], ["Sn", "2d", "1/3", "2/3", 0.5]], "relaxed_in": "r²SCAN", "starting_structure": "a calculated one from the Alexandria database"}, "ground_state": {"method": "r²SCAN", "program": "our DFT code", "energy_above_hull_meV_per_atom": 0, "magnetic_order": "none"}, "run_times": {"this_property": ["Our DFT code, r²SCAN single point with Bader charges (9 atoms, 539 k-points): 32 s on 4 vCPUs (AMD EPYC)."]}}